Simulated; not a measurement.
{"formula": "ZrVP", "space_group": "Pnma", "property": "surface energy and work function", "of": {"face": "(1 0 0)", "termination": "Zr, with V at 0.58 Å beneath it as cut"}, "method": {"name": "r²SCAN on a slab", "program": "dft", "known_error": "In our r²SCAN tests, work functions were 0.2 eV too low on average and up to 0.7 (37 faces of 16 crystals), and five elements' mean surface energies within 21% of measurement; compounds' are untested."}, "notes": ["The surface stress is rough: in our test on one face of a metal, it went from 0.8 to 1.9 N/m with the mesh and the thickness.", "The cut breaks 21.6 Zr–V (3.00 to 3.26 Å), 14.4 Zr–P (2.67 Å), 14.4 Zr–Zr (3.24 to 3.54 Å), 7.2 V–P (2.51 Å) and 7.2 V–V (2.60 Å) bonds per nm², for the two new faces together.", "The slab is bare and stoichiometric. A learned potential (PET-OMat) chose its cut and starting positions, from which r²SCAN relaxed it. A reconstruction may have been missed, and no other thickness was tried."], "values": {"surface_energy_J_per_m2": 2.95, "work_function_eV": 3.18, "tensile_surface_stress_averaged_over_directions_N_per_m": 1.5, "outer_atoms_move_out_from_slab_middle_A": {"Zr": -0.18}}, "structure": {"cell": {"a": 6.612, "b": 3.51, "c": 7.9}, "sites": [["Zr", "4c", 0.0407, 0.25, 0.1691], ["V", "4c", 0.1283, 0.25, 0.5571], ["P", "4c", 0.2612, 0.25, 0.8634]], "relaxed_in": "r²SCAN", "starting_structure": "a calculated one from the Materials Project", "slab": {"atoms": 24, "thickness_A": 13.2, "surface_cell": {"a": 3.51, "b": 7.9, "gamma": 90.0}}}, "ground_state": {"method": "r²SCAN", "program": "dft", "energy_above_hull_meV_per_atom": 0, "magnetic_order": "none"}, "notes_on_the_results": {"notes": ["Another cut of this face gives 2.45 J/m²."]}, "run_times": {"this_property": ["The learned potential PET-OMat, first guess at the structure, which DFT may not use (12 atoms): 12 s on 4 vCPUs (AMD EPYC).", "The learned potential PET-OMat, screening and relaxations of candidate slabs, 3 runs (at most 112 atoms): from 41 s (1 face) to 2.9 min (14 faces) on 16 vCPUs (AMD EPYC), summing to 4.3 min.", "r²SCAN relaxation in a fixed cell, 4 runs (cell with vacuum): from 27 s (24 atoms, 55 k-points, 5 steps) to 65 s (60 atoms, 20 k-points, 5 steps) on 16 vCPUs (AMD EPYC), summing to 2.7 min.", "r²SCAN single point, 7 runs: from 16 s (12 atoms, 1,120 k-points) to 63 s (60 atoms, 42 k-points, cell with vacuum) on 16 vCPUs (AMD EPYC), summing to 3.5 min.", "Together these used 2.8 vCPU-hours.", "These runs were for 4 cuts of its faces together."]}}